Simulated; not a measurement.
{"formula": "Ti4MnRh5", "space_group": "P4/mmm", "property": "plasma frequency and Fermi velocity", "method": {"name": "r²SCAN", "program": "The DFT code and BoltzTraP2 26.3.1", "known_error": "In our tests on 28 metals, its plasma frequencies missed the measured ones by 13% in the median and were mostly too high, most of all in the magnets Fe and FeSn, at 1.7 and 2.6 times the measured."}, "notes": ["BoltzTraP2 interpolated the bands from 2277 irreducible k-points. The sums over the Fermi surface are at 300 K, without spin–orbit coupling. The plasma frequency is Drude's, unscreened. All electrons are taken to have one mean free path λ, which isn't calculated. Correlations that make electrons heavier are left out.", "These are the figures of the magnetic order that is given, and can change much with that order.", "The remaining notes are on the crystal's structure and ground state.", "r²SCAN can give a metal moments that are too large, or that the real one lacks, and can choose the wrong order."], "caution": "The crystal's structure or ground state is in some doubt; see the notes after the results.", "values": {"plasma_frequency_eV": 4.26, "rms_fermi_velocity_1e5_m_per_s": 3.48, "resistivity_times_mean_free_path_1e-16_ohm_m2": 9.83, "lowest_plasma_frequency_eV": 2.17, "highest_plasma_frequency_eV": 4.98, "resistivity_times_mean_free_path_along_best_axis_1e-16_ohm_m2": 7.19, "resistivity_times_mean_free_path_along_worst_axis_1e-16_ohm_m2": 36.9, "spin_polarisation_of_current_percent": -8}, "structure": {"cell": {"a": 3.129, "c": 14.954}, "sites": [["Ti", "2g", 0, 0, 0.1966], ["Ti", "2g", 0, 0, 0.3999], ["Mn", "1a", 0, 0, 0], ["Rh", "1d", 0.5, 0.5, 0.5], ["Rh", "2h", 0.5, 0.5, 0.1035], ["Rh", "2h", 0.5, 0.5, 0.3001]], "relaxed_in": "r²SCAN", "starting_structure": "a calculated one from the Alexandria database"}, "ground_state": {"method": "r²SCAN", "program": "dft", "energy_above_hull_meV_per_atom": 25, "magnetic_order": "ferromagnetic", "kind_of_order_is_decided_in_this_method": false}, "notes_on_the_results": {"notes": ["The plasma frequency is 4.98 eV in the ab plane and 2.17 along c, with a root mean square of 4.26.", "The resistivity times λ is 7.19 × 10⁻¹⁶ Ω m² in the ab plane and 36.9 along c, with a harmonic mean of 9.83.", "The mean plasma frequency is 2.88 eV for the majority spin and 3.14 eV for the minority spin, which add in squares. In these sums the two spins have 0.40 and 0.44 states per eV and atom, with root-mean-square velocities of 3.41 and 3.53 × 10⁵ m/s. With one relaxation time, the current's spin polarisation is 8%, in favour of the minority spin.", "The remaining notes are on the crystal's structure and ground state.", "The magnetic order is undecided, since the lowest states are too close to rank with confidence."]}, "run_times": {"this_property": ["r²SCAN single point with band energies, 14 runs (10 atoms, 576 k-points, spin-polarised): from 17 s (bands at 63 k-points) to 32 s (bands at 455 k-points) on 16 vCPUs, summing to 6.3 min.", "BoltzTraP2, band interpolation and Boltzmann transport, 5 runs (10 atoms): from 7 s (19 bands, 63 irreducible k-points) to 62 s (20 bands, 2,277 irreducible k-points) on 4 vCPUs (AMD EPYC), summing to 1.8 min.", "Together these used 1.8 vCPU-hours."]}}